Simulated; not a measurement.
{"formula": "GaCrV2O6", "space_group": "R3", "property": "band gap and magnetic moments under pressure", "method": {"name": "r²SCAN+U (U = 1 eV on Cr and 1 eV on V), from cells of slightly less and more volume with the shape and atoms relaxed, at 0 K", "program": "dft", "known_error": "In our tests of r²SCAN on nine mostly stiff crystals without moments, the gap's dE/d ln V was on average 1.0 eV from the measured one and its dE/dP 7 meV per GPa, though a soft crystal's error per GPa can be many times that, and those tests say nothing of a magnet's slopes."}, "notes": ["The remaining notes are on the crystal's structure and ground state.", "In our tests on oxides, the gap in r²SCAN with a U missed measured ones by 0.5 eV on average, and was about as often too wide as too narrow.", "r²SCAN+U can choose the wrong magnetic order, or give one to a crystal that really has none."], "caution": "The crystal's structure or ground state is in some doubt; see the notes after the results.", "structure": {"cell": {"a": 5.023, "c": 13.663}, "sites": [["Ga", "3a", 0, 0, 0], ["Cr", "3a", 0, 0, 0.4925], ["V", "3a", 0, 0, 0.2905], ["V", "3a", 0, 0, 0.7952], ["O", "9b", 0.0315, 0.3586, 0.061], ["O", "9b", 0.032, 0.6729, 0.5616]], "relaxed_in": "r²SCAN+U (U = 1 eV on Cr and 1 eV on V)", "starting_structure": "a calculated one from the Alexandria database"}, "values": {"gap_slope_with_pressure_meV_per_GPa": -7.8, "gap_slope_with_log_volume_eV": 1.77, "least_direct_gap_slope_with_log_volume_eV": 1.75, "log_moment_slope_with_log_volume": 0.25, "hydrostatic_bulk_modulus_GPa": 228}, "ground_state": {"method": "r²SCAN+U", "program": "dft", "energy_above_hull_meV_per_atom": 32, "band_gap_eV": 1.09, "magnetic_order": "ferrimagnetic"}, "notes_on_the_results": {"notes": ["With 2% less and more volume (steps of 0.02 in ln V), and the shape and atoms relaxed, in the same magnetic order, the pressure changes by +4.76 and −4.36 GPa, which is a bulk modulus of 228 GPa. Each 1% of volume changes a by 0.31% and c by 0.38%.", "The r²SCAN+U gap changes by −37 meV when squeezed and by +34 meV when stretched, so dE/d ln V is 1.77 eV and dE/dP is −7.8 meV per GPa.", "The least direct gap changes by −36 meV when squeezed and by +34 meV when stretched, so its dE/d ln V is 1.75 eV and its dE/dP is −7.7 meV per GPa.", "The integral of the spin density's size, which is 0.70 μB per atom, changes by −0.50% when squeezed and by +0.50% when stretched, so d ln m/d ln V is 0.25. The net moment doesn't change.", "The remaining notes are on the crystal's structure and ground state.", "In rougher runs, whose k-points may differ, another magnetic order lies only 2.0 meV per Cr or V atom above the one that is given, and has a gap in r²SCAN+U that is about 0.4 eV wider."]}, "run_times": {"this_property": ["r²SCAN+U relaxation in a fixed cell, 5 runs (10 atoms, 432 k-points, spin-polarised): from 13 s (1 step) to 24 s (4 steps) on 16 vCPUs (AMD EPYC), summing to 98 s.", "r²SCAN+U single point with band energies, 3 runs (10 atoms, 432 k-points, bands at 42 k-points, spin-polarised): 11 to 16 s each on 16 vCPUs (AMD EPYC), summing to 39 s.", "Together these used 37 vCPU-minutes."]}}